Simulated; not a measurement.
{"formula": "Y3GeN", "space_group": "Cmcm", "property": "magnetic ground state among collinear orders", "method": {"name": "r²SCAN", "program": "dft", "known_error": "On metals with no moment on V to Ni or in an f shell in our tests, it told rightly whether a magnet has a net moment or is an antiferromagnet in 4 of 7, gave moments to 7 of 18 that have no magnetic order, and made weak magnets' moments several times too large. Its competing phases and elements may have used any of our builds. Put on one zero, their energies agreed within 0.13 meV per atom in nine of ten, but about one magnetic run in fifty ended in another state."}, "notes": ["The moments are spins alone, and a site's is that within a sphere whose radius is about 0.4 of its atom's shortest bond.", "A label such as Y1 counts that element's sites, in the structure's order."], "caution": "Some of these results are doubtful; see the notes after them.", "values": {"magnetic_order": "antiferromagnetic", "kind_of_order_is_decided_in_this_method": true, "net_moment_μB_per_formula_unit": 0.0, "site_moments_μB": {"Y1": [0.03, -0.03], "Y2": [0.11, -0.11], "Ge": [0.05, -0.05]}, "list_of_orders": [{"order": "the ground state's order (spins opposed in all of the Y2–Y2 pairs at 3.25 Å, none of the other Y2–Y2 pairs at 3.68 Å and all of the Y2–Y2 pairs at 4.91 Å)", "energy_meV_per_magnetic_atom": -30}, {"order": "spins opposed in half of the Y2–Y2 pairs at 3.25 Å, half of the Y1–Y2 pairs at 3.47 Å, half of the other Y2–Y2 pairs at 3.68 Å, half of the Y1–Y1 pairs at 4.86 Å and half of the Y2–Y2 pairs at 4.91 Å", "energy_meV_per_magnetic_atom": -18.1}, {"order": "spins opposed in none of the Y2–Y2 pairs at 3.25 Å, none of the Y1–Y2 pairs at 3.47 Å, all of the other Y2–Y2 pairs at 3.68 Å, none of the Y1–Y1 pairs at 4.86 Å and none of the Y2–Y2 pairs at 4.91 Å", "energy_meV_per_magnetic_atom": -15.4}, {"order": "spins opposed in all of the Y2–Y2 pairs at 3.25 Å, all of the Y1–Y2 pairs at 3.47 Å, all of the other Y2–Y2 pairs at 3.68 Å, all of the Y1–Y1 pairs at 4.86 Å and all of the Y2–Y2 pairs at 4.91 Å", "energy_meV_per_magnetic_atom": -0.1}, {"order": "parallel spins", "energy_meV_per_magnetic_atom": 0}]}, "structure": {"cell": {"a": 3.685, "b": 12.264, "c": 9.323}, "sites": [["Y", "4c", 0, 0.056, 0.25], ["Y", "8f", 0, 0.3731, 0.0518], ["Ge", "4c", 0, 0.7461, 0.25], ["N", "4a", 0, 0, 0]], "relaxed_in": "r²SCAN", "starting_structure": "a calculated one from the Alexandria database"}, "ground_state": {"method": "r²SCAN", "program": "dft", "energy_above_hull_meV_per_atom": 81}, "notes_on_the_results": {"notes": ["By their coarse meshes of k-points, the list's energies can be several meV off.", "Spins are opposed in all of the Y2–Y2 pairs at 3.26 Å and in none at 3.67 Å. The pairs that N bridges at over 140° are Y–N–Y at 4.92 Å (180°), all opposed. Each spin is spread over several atoms or lies between them. The spin density's absolute value adds up to 1.31 μB per formula unit, and the moments within atomic spheres, without their signs, to 0.31. The state that counts as parallel spins has a net moment of 1.10 μB per formula unit. DFT often gives a metal weak moments that the real one lacks, so this one's may not be real.", "This is the lowest state found from 11 collinear starts. The list's distances and energies, per magnetic atom, are from rougher runs with fewer k-points, on the structure relaxed from parallel spins. With the two compared states relaxed and with the full k-points, this state lies 23 meV per magnetic atom below parallel spins. Most of the moment lies outside the spheres of the atoms that count as magnetic, so these energies aren't couplings between those atoms' spins. The list leaves out the starts that lost their opposed spins, or that were compared only on other k-points, and some higher states. The atoms that count as magnetic here are 2/3 of the Y."]}}